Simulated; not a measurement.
{"formula": "Zr6Fe2Zn", "space_group": "Immm", "property": "orbital make-up of the electronic states", "method": {"name": "r²SCAN, with Löwdin's projections of the states", "program": "our DFT code", "known_error": "In our tests on 61 crystals, our DFT code and VASP agreed within 0.05 eV on a centre and 1 point on a share nine times in ten, but another choice of orbitals often changes a share by 10 to 60% of itself, and typically moves a centre by 0.1 eV, or by 0.3 for an early metal's d and 0.7 for a metal's p."}, "notes": ["Our DFT code projects the states on free atoms' orbitals, made orthogonal by Löwdin's method, and our own script averages over energy, so counts and shares are approximate.", "A shell's centre is the mean energy of the middle 80% of its filled states, over all its element's atoms, and its marks are the means around their 10% and 90% points. Its count includes its share of the bonds, so a formally empty shell has one too.", "In our tests against measurement (in arXiv:1505.05245 and arXiv:2007.11150), r²SCAN put the d states of Zn and Cd 1.6 to 3.2 eV too high.", "Energies are from the Fermi level, and states are counted down to −12 eV, or −17 for Zr 4d and Zn 3d. A shell may have gaps between its marks, so its centre is a mean and needn't be a level. Weight in a distant band can pull a mark far out, and the centre too.", "Densities of states are of both spins, and are converged to about 5%, except beside narrow peaks and in dips. Those at the Fermi level are averaged over about 0.1 eV, so beside a steep edge they take in its tail.", "The rest of the states lies in shells that aren't named, such as most elements' outer s, or in no orbital, as between the atoms. Most metals' empty p shells aren't projected on, so their neighbours' counts and shares take in part of that weight.", "The remaining notes are on the crystal's structure and ground state.", "r²SCAN puts the magnetic metals Cr, Fe and Co too low in energy beside many of their compounds, so one that has been made can seem unstable, most of all where that element is among its competing phases.", "r²SCAN can give a metal moments that are too large, or that the real one lacks, and can choose the wrong order."], "caution": "The crystal's structure or ground state is in some doubt; see the notes after the results.", "values": {"filled_shells": {"Zr 4d": {"electrons_per_atom": 3.1, "centre_eV": -1.73, "lower_mark_eV": -3.5, "upper_mark_eV": -0.4}, "Fe 3d": {"electrons_per_atom": 6.9, "centre_eV": -2.07, "lower_mark_eV": -3.3, "upper_mark_eV": -0.7}, "Zn 3d": {"electrons_per_atom": 9.9, "centre_eV": -7.1, "lower_mark_eV": -7.3, "upper_mark_eV": -6.9}}, "states_at_the_fermi_level_per_eV_per_atom": 0.76, "mean_states_per_eV_per_atom_in_ranges_from_the_fermi_level": {"−1.5 to 0 eV": 1.1, "−0.3 to 0 eV": 0.81, "0 to 0.3 eV": 1.09, "0 to 1.5 eV": 1.18}, "shares_at_the_fermi_level_percent": {"Zr 4d": 70, "Fe 3d": 13, "the rest": 17}, "states_at_the_fermi_level_per_eV_per_atom_of_its_element": {"Zr 4d": 0.8, "Fe 3d": 0.46, "Zn 3d": 0.013}}, "structure": {"cell": {"a": 8.502, "b": 8.665, "c": 9.642}, "sites": [["Zr", "8l", 0, 0.3019, 0.2342], ["Zr", "8m", 0.1923, 0, 0.1764], ["Zr", "8n", 0.2891, 0.3112, 0], ["Fe", "4g", 0, 0.1702, 0], ["Fe", "4i", 0, 0, 0.3786], ["Zn", "2b", 0, 0.5, 0.5], ["Zn", "2d", 0.5, 0, 0.5]], "relaxed_in": "r²SCAN", "starting_structure": "a calculated one from the Alexandria database"}, "ground_state": {"method": "r²SCAN", "program": "our DFT code", "energy_above_hull_meV_per_atom": 122, "magnetic_order": "antiferromagnetic"}, "notes_on_the_results": {"notes": ["Within 1.5 eV of the Fermi level the density of states, per eV and atom and averaged over about 0.1 eV, is highest (1.48) at +0.60 eV. Within 1.5 eV of the Fermi level it is lowest (0.70) at −0.10 eV.", "The remaining notes are on the crystal's structure and ground state.", "In its magnetic order, a distortion strains the crystal by up to 0.3%, which is averaged out in the structure that is given."]}, "run_times": {"this_property": ["Our DFT code, r²SCAN single point with density of states (36 atoms, 75 k-points, 500-point k-mesh for the density of states, spin-polarised): 12 min on 16 vCPUs (Intel Xeon)."]}}